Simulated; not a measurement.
{"formula": "Nb11W5", "space_group": "Pm-3m", "property": "Bader charges", "method": {"name": "r²SCAN, with Bader's analysis of the density", "program": "our DFT code", "known_error": "In our tests on over 100 crystals, our DFT code's and VASP's mean charges of an element differed by 0.01 e in the median, and by about 0.3 e at most, in perchlorates, where our DFT code's match a calculation with all the electrons."}, "notes": ["Sites are numbered by element in the order of the structure's list, and are given only where an element's atoms differ by 0.05 e or more.", "A Bader charge is not an oxidation state: in a salt it's usually smaller, and in an alloy it also counts how the atoms share the space.", "Our own script averages the atoms' charges, and gives any maximum of the density on a bond between two like atoms of a non-metal or metalloid to those atoms.", "Electrons between the atoms, as in an electride, count as an atom's unless the density has a maximum there.", "The values leave out spin–orbit coupling."], "values": {"mean_charges_e": {"Nb": 0.41, "W": -0.9}, "charges_of_unlike_sites_e": {"Nb1": 0.26, "Nb2": 0.47, "W1": -0.66, "W2": -1.1, "W3": -0.92}, "mean_basin_volumes_Å3": {"Nb": 15.7, "W": 20.6}}, "structure": {"cell": {"a": 6.508}, "sites": [["Nb", "3c", 0, 0.5, 0.5], ["Nb", "8g", 0.2483, 0.2483, 0.2483], ["W", "1a", 0, 0, 0], ["W", "1b", 0.5, 0.5, 0.5], ["W", "3d", 0.5, 0, 0]], "relaxed_in": "r²SCAN", "starting_structure": "a calculated one from the Open Quantum Materials Database"}, "ground_state": {"method": "r²SCAN", "program": "our DFT code", "energy_above_hull_meV_per_atom": 18, "magnetic_order": "none"}, "run_times": {"this_property": ["Our DFT code, r²SCAN single point with Bader charges (16 atoms, 500 k-points): 49 s on 4 vCPUs (AMD EPYC)."]}}